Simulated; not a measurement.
{"formula": "KCa2PuO6", "space_group": "R3", "property": "refractive index and optical absorption", "method": {"name": "r²SCAN by independent particles, moved to HSE06's gap, without excitons, local fields, phonons or spin–orbit coupling", "program": "dft", "known_error": "We have no test on magnets, and in our tests on 54 other crystals with direct gaps over 1.2 eV, it missed the refractive index measured below the gap by 3% on average."}, "notes": ["In a magnet one shift for all transitions is crude, and those within an ion's own shell, which colour many such crystals, are missing. With Pu, spin–orbit coupling could lower the edge by anything from almost nothing to about 1.2 eV, and no value from this spectrum is corrected for that. If p, d or f levels of Pu form a band edge, spin–orbit coupling mixes them, which can brighten a weak or forbidden transition, though not one that parity forbids. r²SCAN misplaces the f levels of Pu, so the transitions from or to them are unreliable.", "Spin–orbit coupling, which is left out, splits a partly filled f shell, and may change the gap and this spectrum markedly.", "The onsets share the error of HSE06's gap. We have no test on such magnets, and in our tests on four magnetic dioxides of actinides HSE06 missed the measured gap by 0.3 eV on average.", "Coordinates of k are in the reciprocal axes of the conventional cell.", "The remaining notes are on the crystal's structure and ground state.", "A partly filled 5f shell has several states in r²SCAN, and a calculation can end in one that is up to 0.1 eV per atom above the lowest, with another gap and another ranking of the magnetic orders.", "r²SCAN puts the filled 5f levels of plutonium too high and the empty ones too low, so the real gap may be much wider than r²SCAN's, as it was by 1.5 to 2 eV in our tests of three dioxides.", "With spin–orbit coupling a gap in r²SCAN is usually too narrow, so it needn't be nearer the real one than the gap without.", "r²SCAN can choose the wrong magnetic order, or give one to a crystal that really has none."], "caution": "The crystal's structure or ground state is in some doubt; see the notes after the results.", "structure": {"cell": {"a": 5.891, "c": 15.695}, "sites": [["K", "3a", 0, 0, 0], ["Ca", "3a", 0, 0, 0.211], ["Ca", "3a", 0, 0, 0.731], ["Pu", "3a", 0, 0, 0.5262], ["O", "9b", 0.0405, 0.3675, 0.1269], ["O", "9b", 0.0903, 0.7021, 0.2725]], "relaxed_in": "r²SCAN", "starting_structure": "a calculated one from the Alexandria database"}, "values": {"refractive_index_at_long_wavelengths": 1.99, "electronic_permittivity": 3.98, "refractive_index_at_589_nm": 2.08, "refractive_index_at_589_nm_by_polarisation": {"across c": 2.09, "along c": 2.06}, "birefringence_at_long_wavelengths": 0.025, "birefringence_at_589_nm": 0.027, "abbe_number": 14, "onset_of_direct_absorption_at_1_per_μm_eV": 3.47, "onset_above_band_gap_eV": 0.02, "onset_of_direct_absorption_at_10_per_μm_eV": 3.54, "direct_absorption_at_589_nm_per_μm": 0, "efficiency_of_an_ideal_solar_cell_0.5_μm_thick_by_direct_absorption_percent": 1.4}, "ground_state": {"method": "r²SCAN", "program": "dft", "energy_above_hull_meV_per_atom": 28, "magnetic_order": "ferromagnetic", "kind_of_order_is_decided_in_this_method": false}, "notes_on_the_results": {"notes": ["Every transition is moved up by 1.17 eV, which makes the least direct gap 3.46 eV, as in HSE06. That is also its band gap, to within 0.02 eV.", "The transition across r²SCAN's least direct gap, at a point near k = (0, 0, 1.29), is weak: its Kane energy 2|p|²/m is 0.07 eV, as a mean over polarisations (0.02 across c and 0.17 along c). That is summed over the 3 transitions within about 0.03 eV of the lowest. The first transition at that point whose mean Kane energy is 1 eV or more lies 2.49 eV higher. But absorption is strong just above that gap, so the transition across the least direct gap doesn't describe the edge.", "The polarisations' onsets lie close together: their spread, from where one reaches 1 per μm to where all do, is 0.01 eV.", "Up to 10 eV, the mean ε₂, smoothed by 0.1 eV, has 5 peaks, of which the lowest in energy and the most prominent are 4.6 at 4.1 eV, 4.8 at 6.7 eV, 7.3 at 7.3 eV and 3.7 at 8.1 eV.", "The remaining notes are on the crystal's structure and ground state.", "The ground state's moments on plutonium are the spins alone, without the orbital moments that spin–orbit coupling brings. The real moments on plutonium, and their order, may be quite different, or they may vanish.", "The magnetic order is undecided, since the lowest states are too close to rank with confidence."]}, "run_times": {"this_property": ["HSE06 single point with band energies, 2 runs (10 atoms, 4×4×4 k-mesh, bands at 3 k-points, spin-polarised): 75 s to 2.2 min each on 16 vCPUs (Intel Xeon).", "PBEsol+U single point, 2 runs (10 atoms, 16 k-points, spin-polarised): 7 to 10 s each on 4 vCPUs (Intel Xeon).", "PBEsol+U search for the lowest filling of the orbitals (10 atoms, 16 k-points, spin-polarised, light settings): 58 s on 4 vCPUs (Intel Xeon).", "r²SCAN single point with independent-particle optics, 2 runs (10 atoms, 392 k-points, spin-polarised): 50 s (1 k-point for the optics, 38 empty bands) and 86 s (55 empty bands, k·p interpolation between the k-points) on 16 vCPUs.", "Together these used 96 vCPU-minutes."]}}